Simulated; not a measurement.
{"formula": "Ag2MnPuO6", "space_group": "R-3", "property": "band gap", "method": {"name": "HSE06, without phonons or spin–orbit coupling", "program": "dft", "known_error": "We have no test on such magnets, and in our tests on four magnetic dioxides of actinides HSE06 missed the measured gap by 0.3 eV on average."}, "notes": ["The least direct gap is taken within one spin.", "HSE06's band edges were sought on its k-mesh, at points where the ground state's bands lie at or near their edges, and where its own levels pointed to a narrower gap. So a place that symmetry doesn't fix is usually taken from those bands, and is only rough.", "HSE06 can hold up moments and open a false gap in a compound that is really a metal, as many with one d electron or a mixed valence are.", "HSE06 with spin–orbit coupling isn't set up here for magnets.", "Spin–orbit coupling, which is left out, splits a partly filled f shell, and may change this gap markedly.", "Coordinates of k are in the reciprocal axes of the conventional cell.", "The remaining notes are on the crystal's structure and ground state.", "A partly filled 5f shell has several states in r²SCAN, and a calculation can end in one that is up to 0.1 eV per atom above the lowest, with another gap and another ranking of the magnetic orders.", "r²SCAN puts the filled 5f levels of plutonium too high and the empty ones too low, so the real gap may be much wider than r²SCAN's, as it was by 1.5 to 2 eV in our tests of three dioxides.", "The ground state's two gaps alone don't show whether spin–orbit coupling has inverted the bands.", "r²SCAN can choose the wrong magnetic order, or give one to a crystal that really has none."], "caution": "The crystal's structure or ground state is in some doubt; see the notes after the results.", "values": {"band_gap_eV": 1.11, "gap_type": "indirect", "valence_top_at": "near k = (0, 0.5, 0.25)", "conduction_bottom_at": "zone-boundary point k = (0, 0, 1.5)", "least_direct_gap_eV": 1.15, "least_direct_gap_at": "zone-boundary point k = (0, 0, 1.5)", "band_gap_with_spin_orbit_eV": null}, "structure": {"cell": {"a": 5.47, "c": 13.715}, "sites": [["Ag", "6c", 0, 0, 0.25], ["Mn", "3a", 0, 0, 0], ["Pu", "3b", 0, 0, 0.5], ["O", "18f", 0.0169, 0.4288, 0.7461]], "relaxed_in": "r²SCAN", "starting_structure": "a calculated one from the Alexandria database"}, "ground_state": {"method": "r²SCAN", "program": "dft", "energy_above_hull_meV_per_atom": 101, "band_gap_eV": 0.27, "band_gap_with_spin_orbit_eV": 0.08, "magnetic_order": "ferromagnetic"}, "notes_on_the_results": {"notes": ["Both edges belong to the majority spin.", "The remaining notes are on the crystal's structure and ground state.", "The crystal's relaxation began in space group P-1 with 10 atoms in the primitive cell, and ended within 0.03 Å of the higher symmetry of space group R-3.", "The ground state's moments on plutonium are the spins alone, without the orbital moments that spin–orbit coupling brings. The real moments on plutonium, and their order, may be quite different, or they may vanish."]}, "run_times": {"this_property": ["HSE06 single point with band energies, 2 runs (10 atoms, 4×4×4 k-mesh, bands at 1 k-point, spin-polarised): 90 s to 2.4 min each on 16 vCPUs (Intel Xeon).", "PBEsol+U single point, 6 runs (10 atoms, 3×3×3 k-mesh, spin-polarised): 12 to 90 s each on 4 vCPUs (Intel Xeon), summing to 4.2 min.", "PBEsol+U search for the lowest filling of the orbitals (10 atoms, 3×3×3 k-mesh, spin-polarised, light settings): 4.2 min on 4 vCPUs (Intel Xeon).", "Together these used 96 vCPU-minutes."]}}